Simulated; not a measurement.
{"formula": "CrPo2", "space_group": "Pnnm", "property": "Bader charges", "method": {"name": "r²SCAN+rVV10, with Bader's analysis of the density", "program": "our DFT code", "known_error": "In our tests on over 100 crystals, our DFT code's and VASP's mean charges of an element differed by 0.01 e in the median, and by about 0.3 e at most, in perchlorates, where our DFT code's match a calculation with all the electrons."}, "notes": ["A Bader charge is not an oxidation state: in a salt it's usually smaller, and in an alloy it also counts how the atoms share the space.", "Our own script averages the atoms' charges, and gives any maximum of the density on a bond between two like atoms of a non-metal or metalloid to those atoms.", "Electrons between the atoms, as in an electride, count as an atom's unless the density has a maximum there.", "The values leave out spin–orbit coupling.", "The remaining notes are on the crystal's structure and ground state.", "Nearly all the compounds of Po from which the hull is built are copies of like elements' compounds, so a missing competing phase is likelier than usual.", "r²SCAN puts the magnetic metals Cr, Fe and Co too low in energy beside many of their compounds, so one that has been made can seem unstable, most of all where that element is among its competing phases.", "r²SCAN+rVV10 can give a metal moments that are too large, or that the real one lacks, and can choose the wrong order.", "r²SCAN's large moments on Cr made several metals' volumes over 5% too large in our tests."], "caution": "The crystal's structure or ground state is in some doubt; see the notes after the results.", "structure": {"cell": {"a": 5.821, "b": 6.967, "c": 4.27}, "sites": [["Cr", "2a", 0, 0, 0], ["Po", "4g", 0.2189, 0.3635, 0]], "relaxed_in": "r²SCAN+rVV10", "starting_structure": "a guess, made by putting other elements into another crystal's structure, with its cell estimated from like compounds, by learned potentials and a fit to DFT's volumes"}, "values": {"mean_charges_e": {"Cr": 0.82, "Po": -0.41}, "mean_basin_volumes_Å3": {"Cr": 14.1, "Po": 36.3}}, "ground_state": {"method": "r²SCAN+rVV10", "program": "our DFT code", "energy_above_hull_meV_per_atom": 57, "magnetic_order": "antiferromagnetic"}, "notes_on_the_results": {"notes": ["The remaining notes are on the crystal's structure and ground state.", "Another structure of this formula, one built by analogy with a form of CrTe₂, in space group P-3m1, lies 49 meV per atom below the crystal.", "In its magnetic order, a distortion shifts atoms by up to 0.02 Å, which is averaged out in the structure that is given."]}, "run_times": {"this_property": ["Our DFT code, r²SCAN+rVV10 single point with Bader charges (12 atoms, 240 k-points, spin-polarised): 70 s on 16 vCPUs (Intel Xeon)."]}}